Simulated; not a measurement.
{"formula": "KGeO(PO4)", "space_group": "Pna2_1", "property": "point defect", "of": {"defect": "C on O's site", "site": ["O", "4a", 0.109, 0.8115, 0.5323]}, "method": {"name": "DD-RSH-CAM supercell at one k-point, with the atoms held where r²SCAN left them after a search in PBEsol, and corrected for its size", "program": "VASP 6.6.1, with our DFT code for the band gap and the permittivities, and pydefect 0.10.1 for the correction", "known_error": "Four deep acceptors' levels were 0.4 to 1.2 eV deeper than measured."}, "notes": ["Only the nearest neighbours are listed, so longer bonds may be left out.", "The remaining notes are on the crystal's structure and ground state.", "The gap in r²SCAN is typically 20 to 30% too narrow, by our tests."], "caution": "Some of these results are doubtful; see the notes after them.", "values": {"host_band_gap_eV": 8.26, "stable_charges": null, "transition_levels": [{"charges": "+2/+1", "above_valence_band_eV": 3.68, "below_conduction_band_eV": 4.58}, {"charges": "+1/-1", "above_valence_band_eV": null, "below_conduction_band_eV": null}, {"charges": "-1/-2", "above_valence_band_eV": 6.89, "below_conduction_band_eV": 1.37}]}, "structure": {"cell": {"a": 12.619, "b": 6.305, "c": 10.069}, "sites": [["K", "4a", 0.1087, 0.1889, 0], ["K", "4a", 0.1192, 0.779, 0.253], ["Ge", "4a", 0.1294, 0.498, 0.5641], ["Ge", "4a", 0.2489, 0.754, 0.8131], ["P", "4a", 0.0024, 0.6668, 0.8144], ["P", "4a", 0.1799, 0.0037, 0.5623], ["O", "4a", 0.0141, 0.4831, 0.4336], ["O", "4a", 0.0172, 0.5262, 0.6899], ["O", "4a", 0.0986, 0.812, 0.837], ["O", "4a", 0.0957, 0.1933, 0.2912], ["O", "4a", 0.1098, 0.1961, 0.5934], ["O", "4a", 0.109, 0.8115, 0.5323], ["O", "4a", 0.2235, 0.4668, 0.4302], ["O", "4a", 0.2298, 0.5465, 0.6881], ["O", "4a", 0.243, 0.46, 0.1773], ["O", "4a", 0.2456, 0.5413, 0.9432]], "relaxed_in": "r²SCAN", "starting_structure": "a measured one from the Crystallography Open Database"}, "ground_state": {"method": "r²SCAN", "program": "our DFT code", "energy_above_hull_meV_per_atom": 0, "magnetic_order": "none"}, "notes_on_the_results": {"notes": ["Charges from +2 to −2 were calculated, in a supercell of 128 atoms whose images lie 11.9 Å apart. There, at one mean-value k-point, away from Γ, VASP relaxed 18 defect structures with PBEsol, and then, with r²SCAN, the best at each charge that the defect held. A relaxation stops, often at its first step in the second functional, once it is predicted to gain under 4 meV more in the first or 8 meV in the second, and that gain is counted. One that runs out of steps may have up to 50 meV left. The size correction (after Kumagai and Oba) uses a static permittivity of 7.8 to 8.9 by axis. Of three sites it is on the one that is lowest at a charge of −2, by 0.48 and 0.78 eV in PBEsol. Its other charges were started only there, and on another site its levels may differ. Of the ten sites that O has, only three were calculated.", "VASP then ran DD-RSH-CAM on five of the defect's structures and on the perfect cell, with the atoms held. Those are the states that were stable in r²SCAN or might become so, and the hybrid hasn't tested any other charge. The valence-band top is the perfect cell's highest level, moved by r²SCAN's step from its k-point to the true top, and the gap of 8.3 eV is DD-RSH-CAM's by our DFT code. DD-RSH-CAM's share of exact exchange falls from 100% at short range to 36% at long range, which is the inverse of the crystal's electronic permittivity, and is half way between at 0.3 Å.", "The study in r²SCAN has these doubts. The closed shell at a charge of 0 came out unstable beside a stable open one, from whose structure it wasn't started. So a lower form or spin of it may have been missed, and its energy and levels aren't settled. That charge may be the lowest in mid-gap, so the energy there isn't settled. The hybrid ran only on its structures, so a level beside a charge of 0 isn't settled here either.", "As the Fermi level rises through the gap, the defect's charge seems to go from +2 to +1, then −1, then −2. (+2/+1) lies 3.68 eV above the valence-band top and 4.58 eV below the conduction-band bottom. (+1/−1) isn't settled, and came out 5.21 eV above the valence-band top and 3.05 eV below the conduction-band bottom. It takes more than one electron at once (negative U), and there the charge 0 lies 0.49 eV higher. (−1/−2) lies 6.89 eV above the valence-band top and 1.37 eV below the conduction-band bottom.", "Counting from the valence-band top, the study from r²SCAN's energies, in HSE06's gap of 5.6 eV, has (+2/+1) at 2.01 eV; (+1/−1) at 3.30 eV; (−1/−2) at 4.94 eV. That puts (+2/+1) 3.63 eV, (+1/−1) 2.34 eV and (−1/−2) 0.70 eV below HSE06's conduction-band bottom. Not all of that study's levels are settled.", "At a charge of −2, it has 1 P at 1.61 Å and 1 Ge at 1.86 Å, where O had 1 P at 1.54 Å and 1 Ge at 2.02 Å, and lies 0.3 Å off the site. At a charge of −1, with one unpaired electron and 74% of the atoms' spin on one C, it has 1 P at 1.68 Å and 1 Ge at 1.94 Å, where O had 1 P at 1.54 Å and 1 Ge at 2.02 Å. At a charge of +1, with one unpaired electron and 67% of the atoms' spin on one C, it has 1 O at 1.38 Å, where O had 1 P at 1.54 Å (of which 1 P is now 1.77 Å away), and lies 1.0 Å off the site. At a charge of +2, it has 1 O at 1.26 Å, where O had 1 P at 1.54 Å (of which 1 P is now 1.88 Å away), and lies 1.1 Å off the site, and one K atom has moved 0.8 Å away from the defect's site.", "At a charge of +1, DD-RSH-CAM leaves a force of 1.0 eV/Å, net of any in the perfect cell, on an atom, so that state might gain up to some tenths of an eV by relaxing.", "In the study in r²SCAN, the last electron at a charge of −2 is bound hardly more deeply, if at all, than one that traps itself in the perfect crystal, which gains 0.60 eV with its self-interaction avoided. So it may belong or pass to the host, and that charge may not be stable. In our tests on nine oxides of Zn, Cd or main-group metals, DD-RSH-CAM's gap was always wider than the measured one, by 0.7 eV on average. So this gap may be too wide, and levels may lie nearer one edge or both than is given."]}, "run_times": {"this_property": ["Our DFT code, r²SCAN DFPT permittivity and Born charges with their ground state (64 atoms, 12 k-points, further k-points of its own for the field's response): 83 s on 16 vCPUs (Intel Xeon).", "Our DFT code, RPA@r²SCAN dielectric matrix at one q-point with its ground state (64 atoms, 2 k-points, 3,342 empty bands, 100 eV screening cutoff): 8.4 min on 16 vCPUs (Intel Xeon).", "Our DFT code, DD-RSH-CAM single point (64 atoms, 12 k-points): 8.7 min on 32 vCPUs (Intel Xeon).", "Our DFT code, r²SCAN single point (64 atoms, 12 k-points): 59 s on 4 vCPUs (Intel Xeon).", "Our DFT code, HSE06 single point (64 atoms, 12 k-points): 2.4 min on 32 vCPUs (AMD EPYC).", "Our DFT code, r²SCAN single point with band energies (64 atoms, 45 k-points, bands at 4 k-points): 45 s on 16 vCPUs (Intel Xeon).", "Our DFT code, r²SCAN DFPT Γ-point phonons, permittivity and Born charges with their ground state (64 atoms, 12 k-points, further k-points of its own for the field's response): 5.9 min on 16 vCPUs (Intel Xeon).", "pydefect, finite-size charge corrections, 22 runs: 1 to 6 s each on 4 vCPUs (AMD EPYC), summing to 59 s.", "Its runs, timed or not, include those on the perfect crystal, and the semilocal search for the defect's structures."]}}